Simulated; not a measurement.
{"formula": "La5Y3O12", "space_group": "I2_12_12_1", "property": "piezoelectric response", "method": {"name": "r²SCAN, from the Berry phases and stresses of strained cells, the Born charges and the vibrations at Γ, at 0 K", "program": "dft", "known_error": "In our tests of r²SCAN on three crystals like wurtzite, d₃₃ was 2 to 20% from the measured one, and a soft crystal's coefficients, or those whose electrons' and atoms' parts largely cancel, can be much further off."}, "notes": ["The coefficients are the independent ones of one domain, in Voigt's notation, with x along a and y in the plane of a and b. e is for a held strain, and d for a free crystal. Both change sign in the inverted crystal.", "The remaining notes are on the crystal's structure and ground state.", "The gap in r²SCAN is typically 20 to 30% too narrow, by our tests."], "caution": "Some of these results are doubtful; see the notes after them.", "values": {"largest_longitudinal_e_C_per_m2": 0.04, "largest_longitudinal_d_pC_per_N": 0.4, "largest_shear_d_pC_per_N": 1.1, "size_of_hydrostatic_d_pC_per_N": 0.0, "largest_longitudinal_g_mV_m_per_N": 2.6, "largest_thickness_coupling_k2_percent": 0.0, "largest_shear_thickness_coupling_k2_percent": 0.0, "largest_clamped_film_e31f_C_per_m2": 0.06, "largest_harvesting_figure_GPa": 0.03, "e_C_per_m2": {"e14": -0.02, "e25": -0.02, "e36": -0.06}, "d_pC_per_N": {"d14": -0.4, "d25": -0.3, "d36": -1.1}, "elastic_constants_GPa": {"C11": 180, "C12": 98.4, "C13": 100, "C22": 177, "C23": 99.1, "C33": 184, "C44": 53.3, "C55": 53.7, "C66": 54.6}}, "structure": {"cell": {"a": 11.066, "b": 11.075, "c": 11.144}, "sites": [["La", "4a", 0.2182, 0, 0.25], ["La", "4a", 0.7222, 0, 0.25], ["La", "4b", 0.25, 0.7813, 0], ["La", "4c", 0, 0.25, 0.2144], ["La", "4c", 0, 0.25, 0.7217], ["Y", "4b", 0.25, 0.2848, 0], ["Y", "8d", 0.0003, 0.0039, 0.9976], ["O", "8d", 0.0932, 0.1317, 0.3735], ["O", "8d", 0.1038, 0.3591, 0.8761], ["O", "8d", 0.126, 0.0945, 0.6355], ["O", "8d", 0.1281, 0.4026, 0.1291], ["O", "8d", 0.1346, 0.3746, 0.5964], ["O", "8d", 0.14, 0.1333, 0.0901]], "relaxed_in": "r²SCAN", "starting_structure": "a guess, made by putting other elements into another crystal's structure, and relaxing or resizing it with learned potentials"}, "ground_state": {"method": "r²SCAN", "program": "dft", "energy_above_hull_meV_per_atom": 28, "magnetic_order": "none"}, "notes_on_the_results": {"notes": ["The longitudinal e is largest in size along (x, y, z) = (0.58, 0.58, 0.58), at −0.04 C/m². Of that, +0.03 comes from the electrons with the atoms held, and −0.07 from the atoms' shifts, which follow the vibration at 302 cm⁻¹ (87% O, by kinetic energy).", "A plate's most nearly longitudinal thickness vibration has a coupling k² of under 0.1%, however the plate is cut. A shear thickness vibration's k² is under 0.1% in any cut.", "In a film that its substrate holds in the plane, the transverse coefficient e₃₁,f, which is the charge on its faces for a stretch in the plane, is up to 0.06 C/m² in size, with the film's normal along c. With that normal, e₃₁,f is −0.06 C/m² for a stretch along (x, y, z) = (0.71, 0.71, 0.00), against +0.06 for one across that. Of the −0.06, +0.02 comes from the electrons with the atoms held, and −0.08 from the atoms' shifts, to which the vibration at 302 cm⁻¹ (87% O, by kinetic energy) gives −0.17. The harvesting figure e₃₁,f²/ε is under 0.1 GPa.", "In size, the largest longitudinal d is 0.4 pC/N, along (x, y, z) = (0.58, 0.58, 0.58). The largest voltage coefficient g of a plate with electrodes on its faces, which is d over the free crystal's permittivity, both along its normal, is 2.6 mV m/N, along (x, y, z) = (0.58, 0.58, 0.58). The largest shear coefficient of any cut is 1.1 pC/N in size, with the field along c, and the shear in the plane normal to the field. The crystal isn't polar, so an equal pressure on all sides gives no polarisation.", "No total e here reaches 0.1 C/m², and two programs' values can differ by 0.02 C/m², so e and the figures that follow from it are rough."]}, "run_times": {"this_property": ["r²SCAN DFPT Γ-point phonons, permittivity and Born charges with their ground state (40 atoms, 16 k-points, further k-points of its own for the field's response): 2.8 min on 16 vCPUs (AMD EPYC).", "r²SCAN single point with Berry-phase polarisation (40 atoms, 3×3×3 k-mesh): 54 s on 4 vCPUs (AMD EPYC).", "r²SCAN single point with Berry-phase polarisation, 6 runs (40 atoms, 3×3×3 k-mesh): 18 to 23 s each on 16 vCPUs (AMD EPYC), summing to 2.1 min.", "Together these used 83 vCPU-minutes."]}}